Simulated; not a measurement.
{"film": "amorphous In–Zn oxide (In:Zn = 1:5)", "defect": "one H in an oxygen vacancy", "method": "Plane-wave PAW DFT in VASP 6.6.1, with the potentials In_d, Ga_d_GW, Zn, O and H, at 450 eV, in a periodic amorphous cell of about 72 metal atoms, made self-consistent at the one k-point (¼, ¼, ¼). Each run begins with a rough one in PBEsol, which in a charged cell gives a BRMIX warning, as it starts from neutral atoms. Every run is a single point at a structure that r²SCAN relaxed in our DFT code, in a cell that a learned potential had quenched. A defect's structure is a minimum from a search about one site. It needn't be the lowest there, nor its charge the stable one. The cell has one defect for about 100 O, and a uniform background cancels any charge. Its O are matched to the perfect film's by the least movement, which also names any vacant site, and a distance from the defect is from the nearest of that site and its H. r²SCAN and LAK are meta-GGAs, and HSE06 is a screened hybrid. A shift is a core electron's binding energy, as XPS sees it, less its element's mean in the perfect cell. An initial-state shift has no hole, and is that of the depth of r²SCAN's 1s level, for the metals too. A shift with the hole comes from the cost in total energy of taking an electron from one atom's O 1s, In 3d, Ga 2p or Zn 2p shell and out of the cell, while the valence electrons relax, without spin, and the atoms and the other core electrons are held. That cost less the 1s level's depth is set against its mean over eight O, or two atoms of that metal, drawn at random from the perfect cell, and the difference is added to the initial-state shift. A defect's cell is aligned with the perfect one on the levels of the half of the atoms that lie furthest from the defect. The atoms described are any hydroxyl's O, the nearest metal to any H on metal and, where electrons are trapped, the nearby metal or pair of metals whose spheres gain most s electrons in r²SCAN. Beside an H, those must also match the metals that hold the electrons in our DFT code. If that leaves no O or no metal, the most changed one is added, which is that within 4 Å whose 1s level the defect moves most, up or down. In, Ga and Zn count as bonded to O within 2.65, 2.35 and 2.5 Å, and to H within 2.45, 2.2 and 2.25, and H to O within 1.3.", "film's_making": "The film is modelled by 6 cubic, periodic and stoichiometric cells of 150 atoms, with no surface and no hydrogen of their own. A learned potential cooled each from a melt, at 30 K/ps from 1,900 to 700 K, at no pressure. Most compositions were cooled more slowly, but those like this one then tend to crystallise. 2 more of this film's cells were dropped for beginning to crystallise. r²SCAN relaxed the cells to zero pressure, though a cube keeps a shear stress of about 1 GPa, and aged them: it put a vacancy (neutral, and +2) or a proton at each O, or a hydride beside each metal atom, relaxed, undid that and relaxed again, and kept any form that was over 0.04 eV lower with no O–O or metal–metal bond. A wider search can still find lower ones. A sputtered or ALD film isn't made so, and its structure may differ.", "known_errors": "An initial-state shift can have the wrong sign beside a defect: in our first 450 or so defects, r²SCAN's hole added 0.4 to 1.0 eV at a hydroxyl, and took 0.3 to 1.0 eV from a metal with trapped electrons, 0.2 ± 0.1 from a hydride's metal and 0.1 ± 0.2 from an O beside a vacancy. Beside a charged defect that was alone, with no free carriers, the shifts would be roughly 0.2 eV higher for each positive charge and lower for each negative one, which can be 100% of them, and that isn't added. The few drawn atoms leave the zero of the shifts with a hole unsure by about 0.04 eV, or 8% of a shift of 0.5 eV. In five defects' cells, a cutoff of 600 eV or four k-points moved r²SCAN's shifts by at most 0.01 eV, or 2% of their mean size. Between gases, such shifts were within about 5% of those of PySCF with all electrons, though each metal had only two or three gases. No larger cell was tried, and no second code has repeated a film.", "lab_check": "Against hydroxyls' measured O 1s shifts in eight crystalline hydroxides and oxyhydroxides, r²SCAN's were 14% (0.16 eV) off on average, mostly too small, which passes our bar of 25%. LAK's and HSE06's were 12% off. In amorphous InGaZnO₄, ZnGa₂O₄ and ZnAl₂O₄, seven separations of O 1s from a metal's line, less the same in that metal's own oxide, were 92% (0.23 eV) off in r²SCAN, which misses that bar, though the sources themselves scatter by 0.1 to 0.3 eV. The shifts of metal–metal bonds in GaSe and InSe had the right sign and were 33% too small, but are too few for a test. No shift at a vacancy or a hydride was checked.", "series": "XPS shifts: single H atoms in oxygen vacancies in amorphous In–Zn oxide (In:Zn = 1:5)", "cell": {"name": "cell 4, site 79", "atoms_with_no_defect": "In12 Zn60 O78", "side_Å": 12.29, "film's_density_g/cm³": 5.92}, "charge": "+1", "hydrogen_is": "H on metal", "metals_about_the_vacant_site_in_the_perfect_film": "InZn3", "atoms_within_4_Å_of_the_defect_or_described_below,_by_their_numbers_in_this_cell,_xyz_in_Å": "the vacant site: -2.38 -0.94 -0.36; H 149: 0.00 0.00 0.00; Zn 58: 1.58 -0.07 -0.51; In 4: -1.00 1.40 0.77; Zn 60: -0.44 -2.11 -1.00; Zn 61: -4.44 -1.87 -1.66; O 108: -0.65 -2.28 1.09; O 90: -0.79 -0.90 -2.46; O 126: 1.56 -2.00 -0.81; Zn 16: -3.67 -2.49 1.46; O 129: -0.97 2.27 -1.19; O 78: 0.72 2.54 1.12; O 72: -1.11 0.51 2.70; O 109: -5.12 -2.14 0.08; Zn 36: -4.55 1.28 -0.39; O 104: -3.12 1.75 1.02; O 115: -4.82 -0.06 -2.08; O 147: 3.04 0.04 0.81; In 0: -0.29 1.31 -2.90; O 106: 2.39 1.24 -1.76; Zn 26: 1.28 -2.77 1.00; O 117: -3.96 -0.86 2.47; Zn 43: -0.63 -1.45 2.83; O 84: -3.07 -4.05 0.59; O 105: -3.40 -3.05 -2.72; Zn 66: 2.41 1.62 1.72; Zn 48: -2.13 -1.78 -3.65; O 86: -0.85 -4.04 -1.21; Zn 25: -2.86 -4.34 -1.31; Zn 27: -3.65 0.83 -3.34; Zn 42: -1.10 -4.22 0.78; Zn 30: -5.72 -0.76 1.39; Zn 51: 0.26 3.75 -0.40", "about_this_form": ["The film doesn't go back once this defect is undone, so its changes include a lasting rearrangement."], "atoms": [{"line": "O 1s of atom 109", "is": "the most changed O within 4 Å", "neighbours_(and_how_many_O_each_metal_has)": "Zn at 1.89 Å (3 O), Zn at 1.95 Å (4 O), Zn at 1.98 Å (4 O), Zn at 2.03 Å (4 O)", "from_the_defect_Å": 3.03, "in_the_perfect_film": "Zn at 1.91 Å (4 O), Zn at 1.94 Å (4 O), Zn at 1.95 Å (4 O), Zn at 2.11 Å (4 O)", "moved_from_there_Å": 0.1, "initial-state_shift_in_r²SCAN_eV": 0.45, "of_which_the_change_from_the_perfect_film_eV": 0.64, "shift_with_the_hole_eV": {"r²SCAN": 0.55, "LAK": 0.56, "HSE06": 0.59}}, {"line": "Zn 2p of atom 58", "is": "the nearest metal to an H on metal", "neighbours": "O at 1.95, 1.97 and 1.98 Å; H at 1.66 Å; nearest metal Zn at 2.92 Å", "from_the_defect_Å": 1.66, "in_the_perfect_film": "O at 1.91, 1.97, 2.00 and 2.02 Å; nearest metal Zn at 2.74 Å", "moved_from_there_Å": 0.05, "initial-state_shift_in_r²SCAN_eV": 0.81, "of_which_the_change_from_the_perfect_film_eV": 0.6, "shift_with_the_hole_eV": {"r²SCAN": 0.47, "LAK": 0.46, "HSE06": 0.47}}], "other_atoms_within_4_Å": {"columns": "the atom (and its neighbours), its distance from the defect in Å, its initial-state shift in r²SCAN, and the change in that from the perfect film, in eV", "rows": ["In 4 (4 O and 1 H, was 5 O) 1.89 0.26 0.20", "Zn 60 (4 O, was 5 O) 2.35 0.32 0.37", "Zn 61 (3 O, was 4 O) 2.61 1.17 1.04", "O 108 (Zn4) 2.61 0.09 0.29", "O 90 (InZn3) 2.64 0.33 0.28", "O 126 (InZn3) 2.66 0.02 0.04", "Zn 16 (4 O) 2.71 0.67 0.59", "O 129 (In3Zn) 2.74 0.11 0.22", "O 78 (InZn3) 2.87 -0.25 -0.25", "O 72 (In2Zn2) 2.97 0.35 0.23", "Zn 36 (4 O) 3.10 0.51 0.26", "O 104 (In2Zn2) 3.11 0.58 0.35", "O 115 (Zn4) 3.11 0.65 0.30", "O 147 (InZn3) 3.15 0.11 0.50", "In 0 (5 O) 3.20 -0.04 0.04", "O 106 (In2Zn2) 3.22 0.20 0.16", "Zn 26 (4 O) 3.22 0.18 0.21", "O 117 (In2Zn2) 3.24 0.43 0.14", "Zn 43 (4 O) 3.25 0.32 0.21", "O 84 (Zn4) 3.32 0.11 0.28", "O 105 (Zn4) 3.33 0.91 0.36", "Zn 66 (4 O) 3.38 0.01 0.17", "Zn 48 (4 O) 3.41 0.15 0.01", "O 86 (Zn4) 3.56 0.01 0.14", "Zn 25 (4 O) 3.56 0.24 0.05", "Zn 27 (5 O, was 4 O) 3.70 -0.14 -0.02", "Zn 42 (5 O) 3.70 -0.30 0.07", "Zn 30 (4 O) 3.77 0.40 0.26", "Zn 51 (4 O) 3.78 -0.05 -0.03"]}, "initial-state_shifts_in_r²SCAN_of_the_cell's_77_O": {"mean_change_from_the_perfect_film_of_the_15_within_4_Å_eV": 0.24, "greatest_eV": {"here": 0.91, "at_the_same_sites_in_the_perfect_film": 0.67}, "number_over_+0.8_eV": {"here": 1, "at_the_same_sites_in_the_perfect_film": 0}}, "rough_addition_to_the_shifts_beside_the_defect_if_it_were_alone,_with_no_background_or_free_carriers,_as_a_point_charge_in_the_film's_calculated_static_permittivity_eV": 0.23, "mean_seconds_for_one_hole_on_16_vCPUs,_with_the_last_two_starting_from_r²SCAN's_orbitals": {"the start in PBEsol": 168, "r²SCAN": 260, "LAK": 482, "HSE06": 1906}, "run_times": ["r²SCAN ground state, with core levels and field gradients, in VASP, 2 runs (150 atoms): 325 to 481 s each on 16 vCPUs (AMD EPYC, Intel Xeon).", "single points with a core hole in r²SCAN, then LAK, then HSE06, in VASP, 2 runs (150 atoms): 2,553 to 3,085 s each on 16 vCPUs (AMD EPYC).", "LAK ground state, with core levels and field gradients, in VASP (150 atoms): 285 s on 16 vCPUs (AMD EPYC).", "HSE06 ground state, with core levels and field gradients, in VASP (150 atoms): 2,613 s on 16 vCPUs (AMD EPYC)."]}